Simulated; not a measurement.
{"material": "amorphous Ga₀.₇Mg₀.₃O₁.₁₆N₀.₁₃ on Si", "family": "amorphous insulators on silicon, germanium and other cubic channels", "design": {"channel": "Si", "host": "Ga", "guest": "Mg", "share": 0.3, "nitrogen": 0.1}, "what": "one periodic stack of amorphous Ga₀.₇Mg₀.₃O₁.₁₆N₀.₁₃ and Si(001), with two interfaces", "formula": "Ga44Mg19N10O86Si88", "method": "A stack is periodic, with two abrupt interfaces on Si(001), and has no native oxide, interlayer, hydrogen or fixed charge. The insulator has just enough extra anions to take the electrons of the faces' cut bonds. The insulator was melted and quenched between the faces by the learned potential PET-MAD, with every mass set to 25 u, under restraints that keep the channel whole, its back bonds free of anions, the anions apart and the film unpolarised. Then r²SCAN relaxed it for up to about eight steps at one k-point, with the channel's inner planes held, and lined up the two sides by the potentials at their atoms. The insulator's edges are medians over 6 cells of the glass alone, which PET-MAD quenched and r²SCAN relaxed. They are from PBE0 with 1/ε∞ of exact exchange, in one snapshot of PET-MAD's zero-point and 300 K vibrations. The channel's edges are HSE06's at r²SCAN's lattice, with the valence edge raised as spin–orbit coupling raises r²SCAN's. The code is our DFT code, but for the channel's lattice and spin–orbit shift and the glass's ε∞, which are VASP's.", "check_against_measurements": {"summary": "This method failed its check, against internal photoemission from one group on 12 channels and photoemission from seven groups on silicon. Between channels, a change in the insulator's conduction edge over the channel's valence edge was 0.68 eV off (root mean square), where 0.5 was allowed and predicting no change gives 0.70. A change of insulator was 0.69 eV off for electrons, against 0.64, and 0.87 for holes, against 0.92. Without silica, both were about twice as far off as predicting no change. Against internal photoemission, the conduction edges of insulators other than silica lay 0.5 eV too low on silicon, on average, and 0.5 eV too high on germanium. Barriers for holes were 0.7 eV too high on average, and Al₂O₃'s and HfO₂'s on silicon 0.9 to 2.3 eV too high. Nine of the alloy channels weren't compared, SiGe among them. The channel's gap, which the barrier for electrons subtracts, is unchecked, as are the density, the permittivity and the bonds.", "properties": {}}, "caveats": ["The potential feels no long-range field, and it sets where the ions near the interface end up, and so the interface's dipole. Melting eight pairs again in r²SCAN moved their mean barriers by up to 0.7 eV, and the standard errors leave that out.", "A stack has a gap if r²SCAN gives it over 0.3 eV at its one k-point. The others are averaged in, and the mean is unsound if they are the majority.", "By our own rule, a cell is partly crystallised if its cations' strongest Bragg peak is over half a perfect crystal's. Glassy ones have 0.15 to 0.4 of it, and some lie between.", "The hybrid's gaps of these glasses can miss those of real films by about 2 eV either way. Silica's is 9.9 eV against a measured 8.9 (Afanas'ev and Stesmans, 2000)."], "this_stack": {"electron_barrier_ev": 0.534, "hole_barrier_ev": 2.918, "r2scan_gap_at_one_k_point_ev": 0.039}, "mean_of_all_stacks": {"electron_barrier_ev": -0.106, "hole_barrier_ev": 3.561, "percent_with_a_gap": 50.0}, "partly_crystallised": false, "strongest_bragg_peak_of_the_cations": 0.253, "mean_atom_of_the_channel_faces": {"bonds_to_insulator_anions": 2.0, "bonds_to_insulator_cations": 0.062, "bonds_along_the_face": 0.0, "share_with_under_four_bonds": 0.0}, "largest_force_left_ev_angstrom": 0.057, "quench_ps": 15.3, "structure_from_learned_potential": {"lattice_angstrom": [[10.88, 0.0, 0.0], [0.0, 10.88, 0.0], [0.0, 0.0, 32.522]], "sites_fractional": [["Si", 0.9848, 0.9855, 0.4164], ["Si", 0.2848, 0.2827, 0.4208], ["Si", 0.0139, 0.5328, 0.4234], ["Si", 0.2415, 0.7239, 0.4214], ["Si", 0.5285, 0.0205, 0.4202], ["Si", 0.7254, 0.2457, 0.4207], ["Si", 0.5052, 0.4763, 0.4205], ["Si", 0.7858, 0.7716, 0.4227], ["Si", 0.1271, 0.3827, 0.3812], ["Si", 0.3781, 0.1261, 0.3794], ["Si", 0.1327, 0.8724, 0.3788], ["Si", 0.3849, 0.6191, 0.3791], ["Si", 0.6257, 0.3722, 0.3729], ["Si", 0.8723, 0.1315, 0.3787], ["Si", 0.6336, 0.8737, 0.3801], ["Si", 0.8791, 0.6294, 0.3769], ["Si", 0.003, 0.2546, 0.3374], ["Si", 0.2523, 0.0012, 0.3365], ["Si", 0.0048, 0.7528, 0.3349], ["Si", 0.2524, 0.5016, 0.3362], ["Si", 0.4982, 0.2471, 0.3339], ["Si", 0.7514, 0.0024, 0.3357], ["Si", 0.5029, 0.7513, 0.3371], ["Si", 0.7531, 0.5027, 0.335], ["Si", 0.125, 0.125, 0.2927], ["Si", 0.375, 0.375, 0.2927], ["Si", 0.125, 0.625, 0.2927], ["Si", 0.375, 0.875, 0.2927], ["Si", 0.625, 0.125, 0.2927], ["Si", 0.875, 0.375, 0.2927], ["Si", 0.625, 0.625, 0.2927], ["Si", 0.875, 0.875, 0.2927], ["Si", 0.0, 0.0, 0.2509], ["Si", 0.25, 0.25, 0.2509], ["Si", 0.0, 0.5, 0.2509], ["Si", 0.25, 0.75, 0.2509], ["Si", 0.5, 0.0, 0.2509], ["Si", 0.75, 0.25, 0.2509], ["Si", 0.5, 0.5, 0.2509], ["Si", 0.75, 0.75, 0.2509], ["Si", 0.125, 0.375, 0.2091], ["Si", 0.375, 0.125, 0.2091], ["Si", 0.125, 0.875, 0.2091], ["Si", 0.375, 0.625, 0.2091], ["Si", 0.625, 0.375, 0.2091], ["Si", 0.875, 0.125, 0.2091], ["Si", 0.625, 0.875, 0.2091], ["Si", 0.875, 0.625, 0.2091], ["Si", 0.0, 0.25, 0.1673], ["Si", 0.25, 0.0, 0.1673], ["Si", 0.0, 0.75, 0.1673], ["Si", 0.25, 0.5, 0.1673], ["Si", 0.5, 0.25, 0.1673], ["Si", 0.75, 0.0, 0.1673], ["Si", 0.5, 0.75, 0.1673], ["Si", 0.75, 0.5, 0.1673], ["Si", 0.125, 0.125, 0.1254], ["Si", 0.375, 0.375, 0.1254], ["Si", 0.125, 0.625, 0.1254], ["Si", 0.375, 0.875, 0.1254], ["Si", 0.625, 0.125, 0.1254], ["Si", 0.875, 0.375, 0.1254], ["Si", 0.625, 0.625, 0.1254], ["Si", 0.875, 0.875, 0.1254], ["Si", 0.0018, 0.0009, 0.0816], ["Si", 0.2506, 0.2448, 0.0854], ["Si", 0.0026, 0.499, 0.0842], ["Si", 0.2488, 0.7492, 0.0813], ["Si", 0.5101, 0.9927, 0.0834], ["Si", 0.7515, 0.2467, 0.0828], ["Si", 0.4979, 0.5052, 0.0828], ["Si", 0.747, 0.7524, 0.0821], ["Si", 0.1218, 0.3636, 0.0439], ["Si", 0.383, 0.122, 0.0469], ["Si", 0.1282, 0.8788, 0.0383], ["Si", 0.3714, 0.6229, 0.0371], ["Si", 0.6301, 0.3814, 0.0442], ["Si", 0.8748, 0.1226, 0.0382], ["Si", 0.6288, 0.8744, 0.0349], ["Si", 0.8779, 0.6263, 0.044], ["Si", 0.9781, 0.2709, 0.9971], ["Si", 0.2843, 0.9899, 0.0006], ["Si", 0.9851, 0.7585, 0.9992], ["Si", 0.2698, 0.4534, 0.0021], ["Si", 0.4912, 0.2637, 0.0065], ["Si", 0.7813, 0.9812, 0.9905], ["Si", 0.4788, 0.766, 0.9926], ["Si", 0.7729, 0.4863, 0.0013], ["O", 0.7062, 0.0175, 0.8525], ["Ga", 0.7522, 0.4288, 0.8509], ["O", 0.1299, 0.2912, 0.7064], ["Ga", 0.3264, 0.0594, 0.5522], ["Ga", 0.9346, 0.102, 0.9203], ["O", 0.3523, 0.1287, 0.6013], ["O", 0.8038, 0.3196, 0.6578], ["Mg", 0.3807, 0.8163, 0.6821], ["Ga", 0.9759, 0.4508, 0.8413], ["N", 0.2355, 0.0824, 0.7649], ["Ga", 0.0531, 0.438, 0.5087], ["O", 0.4678, 0.1322, 0.8871], ["Ga", 0.4585, 0.1352, 0.6456], ["Ga", 0.2702, 0.6426, 0.5142], ["Ga", 0.7871, 0.164, 0.8401], ["O", 0.4821, 0.8708, 0.7888], ["Mg", 0.4465, 0.8289, 0.4986], ["O", 0.4791, 0.1276, 0.8043], ["O", 0.0611, 0.5102, 0.6506], ["O", 0.129, 0.6284, 0.432], ["Ga", 0.0395, 0.1735, 0.6756], ["Ga", 0.296, 0.3497, 0.708], ["O", 0.2081, 0.5096, 0.7321], ["Mg", 0.4576, 0.5356, 0.7245], ["O", 0.0448, 0.7638, 0.864], ["O", 0.2876, 0.3775, 0.5964], ["O", 0.41, 0.4266, 0.8527], ["Ga", 0.3601, 0.3515, 0.4979], ["Ga", 0.1314, 0.9571, 0.7808], ["N", 0.0244, 0.2241, 0.9499], ["Mg", 0.0954, 0.1869, 0.8358], ["Ga", 0.5771, 0.7578, 0.7541], ["O", 0.4438, 0.6631, 0.5224], ["O", 0.2245, 0.4747, 0.5052], ["N", 0.5134, 0.7182, 0.9448], ["O", 0.4952, 0.9725, 0.4665], ["O", 0.7225, 0.558, 0.5325], ["Mg", 0.5504, 0.8709, 0.5982], ["Ga", 0.0566, 0.7381, 0.8086], ["Ga", 0.6972, 0.9201, 0.9021], ["Ga", 0.4057, 0.7734, 0.902], ["O", 0.019, 0.4846, 0.5636], ["O", 0.9129, 0.9176, 0.5355], ["Ga", 0.6536, 0.6433, 0.9217], ["O", 0.5536, 0.0036, 0.6399], ["Ga", 0.3628, 0.5187, 0.6117], ["O", 0.7655, 0.7115, 0.4683], ["O", 0.0143, 0.9542, 0.9162], ["Mg", 0.828, 0.2623, 0.5146], ["O", 0.6224, 0.1376, 0.4358], ["Mg", 0.6282, 0.1841, 0.9181], ["Mg", 0.0769, 0.6578, 0.5766], ["Ga", 0.36, 0.7255, 0.805], ["O", 0.3365, 0.5077, 0.6702], ["Mg", 0.8616, 0.8314, 0.7301], ["O", 0.5408, 0.2814, 0.6323], ["Ga", 0.1094, 0.1492, 0.4925], ["O", 0.2905, 0.9135, 0.8918], ["Mg", 0.7165, 0.9679, 0.6571], ["Ga", 0.1459, 0.4921, 0.783], ["O", 0.251, 0.5836, 0.8139], ["O", 0.3073, 0.7537, 0.4652], ["O", 0.262, 0.627, 0.5814], ["O", 0.1064, 0.0124, 0.8336], ["O", 0.8059, 0.0665, 0.6105], ["Ga", 0.2771, 0.5278, 0.8665], ["O", 0.3762, 0.8777, 0.9863], ["O", 0.2722, 0.6489, 0.9072], ["O", 0.646, 0.5478, 0.8738], ["O", 0.7372, 0.7118, 0.7517], ["O", 0.7584, 0.3218, 0.4622], ["O", 0.0118, 0.2703, 0.5128], ["O", 0.7209, 0.5408, 0.9595], ["Ga", 0.7705, 0.1309, 0.7341], ["Ga", 0.5492, 0.5497, 0.5453], ["O", 0.5286, 0.5516, 0.603], ["Mg", 0.5734, 0.2841, 0.7697], ["Mg", 0.5902, 0.6422, 0.6541], ["O", 0.3835, 0.3611, 0.9926], ["O", 0.4202, 0.3686, 0.7456], ["Ga", 0.8409, 0.7274, 0.6292], ["O", 0.4822, 0.4002, 0.5341], ["Ga", 0.844, 0.2317, 0.6106], ["N", 0.0244, 0.6876, 0.9563], ["O", 0.9347, 0.8004, 0.6704], ["N", 0.7642, 0.0417, 0.9401], ["O", 0.7224, 0.1252, 0.525], ["Mg", 0.3918, 0.2517, 0.8491], ["O", 0.6249, 0.494, 0.6979], ["Ga", 0.7634, 0.5271, 0.4738], ["O", 0.6936, 0.2766, 0.8708], ["Mg", 0.8002, 0.7655, 0.5276], ["O", 0.7546, 0.1952, 0.7865], ["O", 0.5331, 0.8973, 0.8857], ["O", 0.9316, 0.1792, 0.721], ["O", 0.2174, 0.8092, 0.7952], ["O", 0.0132, 0.2396, 0.6251], ["Ga", 0.3198, 0.0764, 0.9097], ["O", 0.6509, 0.4436, 0.7995], ["N", 0.109, 0.4626, 0.8833], ["O", 0.1167, 0.0206, 0.6785], ["O", 0.898, 0.4513, 0.7261], ["Ga", 0.6376, 0.3387, 0.6741], ["N", 0.4011, 0.3744, 0.4411], ["O", 0.8095, 0.5554, 0.6337], ["O", 0.2302, 0.2114, 0.8825], ["O", 0.6899, 0.7917, 0.6379], ["O", 0.935, 0.1736, 0.8669], ["Ga", 0.1307, 0.3215, 0.9186], ["O", 0.8828, 0.8834, 0.4309], ["Mg", 0.7405, 0.5273, 0.7487], ["O", 0.1983, 0.4513, 0.9573], ["O", 0.2329, 0.2392, 0.467], ["O", 0.167, 0.0404, 0.532], ["Ga", 0.9028, 0.4591, 0.6695], ["O", 0.6034, 0.5313, 0.4533], ["O", 0.9966, 0.855, 0.7704], ["Ga", 0.1817, 0.5866, 0.6826], ["Ga", 0.535, 0.0173, 0.8453], ["Ga", 0.7772, 0.0013, 0.5571], ["Ga", 0.8428, 0.5114, 0.5752], ["Mg", 0.9369, 0.7886, 0.9143], ["Ga", 0.1251, 0.588, 0.9284], ["Ga", 0.0896, 0.8602, 0.6553], ["O", 0.3416, 0.1987, 0.6826], ["Mg", 0.5666, 0.1192, 0.4977], ["Ga", 0.3968, 0.0106, 0.7684], ["N", 0.942, 0.5055, 0.4693], ["O", 0.875, 0.3803, 0.9911], ["Ga", 0.2953, 0.7965, 0.5918], ["O", 0.4111, 0.1829, 0.5228], ["N", 0.0642, 0.3429, 0.7995], ["O", 0.7633, 0.768, 0.906], ["O", 0.5558, 0.2008, 0.969], ["O", 0.5016, 0.7107, 0.7059], ["O", 0.7643, 0.9754, 0.7149], ["Ga", 0.9974, 0.3193, 0.7463], ["O", 0.1293, 0.7396, 0.5244], ["O", 0.2606, 0.0772, 0.9613], ["O", 0.4389, 0.6856, 0.8534], ["O", 0.6674, 0.8716, 0.5517], ["O", 0.2023, 0.7544, 0.6826], ["Mg", 0.1142, 0.3807, 0.6055], ["O", 0.0032, 0.5828, 0.7994], ["O", 0.8102, 0.3422, 0.5695], ["O", 0.3858, 0.8987, 0.5529], ["O", 0.045, 0.0472, 0.4557], ["Mg", 0.4348, 0.2855, 0.5799], ["Ga", 0.2571, 0.0731, 0.7076], ["Ga", 0.1254, 0.9089, 0.8766], ["N", 0.129, 0.8444, 0.6001], ["Ga", 0.5276, 0.54, 0.8313], ["O", 0.8926, 0.6895, 0.5763], ["O", 0.6376, 0.2237, 0.7163], ["O", 0.4849, 0.6243, 0.7799], ["Ga", 0.0763, 0.8953, 0.5462], ["O", 0.3919, 0.967, 0.7123], ["O", 0.8787, 0.864, 0.9858], ["O", 0.4225, 0.7754, 0.6269]]}, "structure_after_r2scan": {"lattice_angstrom": [[10.88, 0.0, 0.0], [0.0, 10.88, 0.0], [0.0, 0.0, 32.522]], "sites_fractional": [["Si", 0.9819, 0.9857, 0.4157], ["Si", 0.281, 0.2829, 0.4203], ["Si", 0.0099, 0.5326, 0.4227], ["Si", 0.2371, 0.7239, 0.4207], ["Si", 0.5255, 0.021, 0.4197], ["Si", 0.7232, 0.2447, 0.4199], ["Si", 0.5026, 0.4759, 0.4198], ["Si", 0.7823, 0.773, 0.4216], ["Si", 0.1235, 0.3822, 0.381], ["Si", 0.3745, 0.1255, 0.3793], ["Si", 0.1306, 0.8732, 0.378], ["Si", 0.3825, 0.62, 0.3786], ["Si", 0.6243, 0.3716, 0.3721], ["Si", 0.8702, 0.132, 0.3778], ["Si", 0.6301, 0.874, 0.3796], ["Si", 0.8753, 0.629, 0.3763], ["Si", 0.002, 0.254, 0.3369], ["Si", 0.2513, 0.0007, 0.336], ["Si", 0.0034, 0.7519, 0.335], ["Si", 0.2508, 0.5004, 0.3364], ["Si", 0.4962, 0.2456, 0.3341], ["Si", 0.7501, 0.0016, 0.3357], ["Si", 0.5015, 0.7506, 0.3366], ["Si", 0.7518, 0.5019, 0.3345], ["Si", 0.125, 0.125, 0.2927], ["Si", 0.375, 0.375, 0.2927], ["Si", 0.125, 0.625, 0.2927], ["Si", 0.375, 0.875, 0.2927], ["Si", 0.625, 0.125, 0.2927], ["Si", 0.875, 0.375, 0.2927], ["Si", 0.625, 0.625, 0.2927], ["Si", 0.875, 0.875, 0.2927], ["Si", 0.0, 0.0, 0.2509], ["Si", 0.25, 0.25, 0.2509], ["Si", 0.0, 0.5, 0.2509], ["Si", 0.25, 0.75, 0.2509], ["Si", 0.5, 0.0, 0.2509], ["Si", 0.75, 0.25, 0.2509], ["Si", 0.5, 0.5, 0.2509], ["Si", 0.75, 0.75, 0.2509], ["Si", 0.125, 0.375, 0.2091], ["Si", 0.375, 0.125, 0.2091], ["Si", 0.125, 0.875, 0.2091], ["Si", 0.375, 0.625, 0.2091], ["Si", 0.625, 0.375, 0.2091], ["Si", 0.875, 0.125, 0.2091], ["Si", 0.625, 0.875, 0.2091], ["Si", 0.875, 0.625, 0.2091], ["Si", 0.0, 0.25, 0.1673], ["Si", 0.25, 0.0, 0.1673], ["Si", 0.0, 0.75, 0.1673], ["Si", 0.25, 0.5, 0.1673], ["Si", 0.5, 0.25, 0.1673], ["Si", 0.75, 0.0, 0.1673], ["Si", 0.5, 0.75, 0.1673], ["Si", 0.75, 0.5, 0.1673], ["Si", 0.125, 0.125, 0.1254], ["Si", 0.375, 0.375, 0.1254], ["Si", 0.125, 0.625, 0.1254], ["Si", 0.375, 0.875, 0.1254], ["Si", 0.625, 0.125, 0.1254], ["Si", 0.875, 0.375, 0.1254], ["Si", 0.625, 0.625, 0.1254], ["Si", 0.875, 0.875, 0.1254], ["Si", 0.0001, 0.0018, 0.0817], ["Si", 0.2491, 0.2458, 0.0853], ["Si", 0.0017, 0.4996, 0.0841], ["Si", 0.2478, 0.7498, 0.0813], ["Si", 0.5086, 0.9933, 0.0833], ["Si", 0.7498, 0.2483, 0.0829], ["Si", 0.4966, 0.5058, 0.0828], ["Si", 0.7458, 0.7533, 0.0822], ["Si", 0.1191, 0.3633, 0.0435], ["Si", 0.3809, 0.1228, 0.0468], ["Si", 0.1259, 0.8795, 0.0384], ["Si", 0.3688, 0.623, 0.0367], ["Si", 0.628, 0.3826, 0.0439], ["Si", 0.8714, 0.1231, 0.0382], ["Si", 0.6253, 0.8738, 0.0343], ["Si", 0.8762, 0.6274, 0.044], ["Si", 0.9735, 0.2718, 0.9977], ["Si", 0.2816, 0.9901, 0.001], ["Si", 0.9821, 0.7609, 0.9993], ["Si", 0.267, 0.4534, 0.0019], ["Si", 0.4883, 0.265, 0.0066], ["Si", 0.7772, 0.9813, 0.9911], ["Si", 0.474, 0.766, 0.9925], ["Si", 0.7705, 0.4884, 0.0013], ["O", 0.6987, 0.0193, 0.8527], ["Ga", 0.7435, 0.4293, 0.8505], ["O", 0.1199, 0.2925, 0.7057], ["Ga", 0.3213, 0.0598, 0.5506], ["Ga", 0.9267, 0.1027, 0.9208], ["O", 0.348, 0.1294, 0.5995], ["O", 0.7954, 0.3203, 0.6566], ["Mg", 0.3707, 0.815, 0.6816], ["Ga", 0.9675, 0.4522, 0.841], ["N", 0.23, 0.0784, 0.7622], ["Ga", 0.0485, 0.4394, 0.5082], ["O", 0.4608, 0.1337, 0.8872], ["Ga", 0.4515, 0.1361, 0.6448], ["Ga", 0.2643, 0.6443, 0.5137], ["Ga", 0.7804, 0.1641, 0.8397], ["O", 0.4705, 0.8667, 0.7854], ["Mg", 0.4426, 0.8289, 0.4977], ["O", 0.4707, 0.1249, 0.8035], ["O", 0.0524, 0.5106, 0.6497], ["O", 0.1246, 0.6286, 0.4304], ["Ga", 0.0309, 0.1742, 0.675], ["Ga", 0.2862, 0.3488, 0.7071], ["O", 0.1995, 0.5103, 0.7313], ["Mg", 0.4489, 0.5336, 0.7237], ["O", 0.0364, 0.7659, 0.8634], ["O", 0.2806, 0.3808, 0.5934], ["O", 0.4025, 0.4272, 0.8521], ["Ga", 0.3552, 0.3535, 0.4971], ["Ga", 0.1259, 0.9565, 0.7802], ["N", 0.0167, 0.2251, 0.9498], ["Mg", 0.0865, 0.1888, 0.8365], ["Ga", 0.5673, 0.7546, 0.7528], ["O", 0.439, 0.6618, 0.5202], ["O", 0.2192, 0.4767, 0.5034], ["N", 0.5074, 0.719, 0.9441], ["O", 0.493, 0.9726, 0.4659], ["O", 0.7175, 0.5592, 0.5315], ["Mg", 0.545, 0.8716, 0.5977], ["Ga", 0.046, 0.7399, 0.8081], ["Ga", 0.6891, 0.92, 0.9022], ["Ga", 0.3991, 0.7736, 0.9014], ["O", 0.0128, 0.4871, 0.5627], ["O", 0.9066, 0.9182, 0.5341], ["Ga", 0.6476, 0.6436, 0.9219], ["O", 0.552, 0.0097, 0.6367], ["Ga", 0.3547, 0.5212, 0.6103], ["O", 0.7598, 0.714, 0.4673], ["O", 0.0075, 0.9561, 0.9153], ["Mg", 0.8243, 0.2631, 0.5139], ["O", 0.6189, 0.1383, 0.4345], ["Mg", 0.6245, 0.185, 0.9183], ["Mg", 0.0701, 0.6605, 0.5755], ["Ga", 0.3512, 0.7239, 0.804], ["O", 0.3264, 0.5077, 0.6684], ["Mg", 0.853, 0.8329, 0.7297], ["O", 0.5324, 0.2842, 0.6316], ["Ga", 0.1047, 0.1507, 0.4917], ["O", 0.2836, 0.915, 0.8909], ["Mg", 0.711, 0.9692, 0.6561], ["Ga", 0.1371, 0.4926, 0.7825], ["O", 0.244, 0.5813, 0.8132], ["O", 0.3017, 0.7558, 0.4643], ["O", 0.2562, 0.6308, 0.5795], ["O", 0.1022, 0.0145, 0.8325], ["O", 0.803, 0.0667, 0.6094], ["Ga", 0.2672, 0.5259, 0.866], ["O", 0.3717, 0.8777, 0.9856], ["O", 0.2651, 0.6499, 0.9055], ["O", 0.6394, 0.5484, 0.8735], ["O", 0.7281, 0.7117, 0.7496], ["O", 0.7573, 0.3197, 0.4612], ["O", 0.0079, 0.2717, 0.5123], ["O", 0.7191, 0.5413, 0.9589], ["Ga", 0.7618, 0.1308, 0.7338], ["Ga", 0.5437, 0.5505, 0.5444], ["O", 0.5208, 0.5549, 0.6019], ["Mg", 0.5649, 0.2836, 0.7694], ["Mg", 0.5839, 0.6409, 0.6539], ["O", 0.381, 0.362, 0.9919], ["O", 0.4122, 0.3661, 0.7437], ["Ga", 0.8331, 0.7277, 0.6285], ["O", 0.4785, 0.4004, 0.5329], ["Ga", 0.8379, 0.2325, 0.6097], ["N", 0.0195, 0.6895, 0.9561], ["O", 0.9261, 0.8028, 0.6692], ["N", 0.7583, 0.041, 0.9403], ["O", 0.718, 0.1264, 0.5241], ["Mg", 0.3834, 0.2529, 0.85], ["O", 0.6173, 0.4938, 0.6973], ["Ga", 0.7602, 0.5313, 0.4732], ["O", 0.686, 0.2771, 0.8699], ["Mg", 0.7935, 0.7673, 0.5269], ["O", 0.7461, 0.1941, 0.7861], ["O", 0.5258, 0.8977, 0.8848], ["O", 0.9223, 0.1795, 0.7201], ["O", 0.2077, 0.8064, 0.7942], ["O", 0.0064, 0.2419, 0.6244], ["Ga", 0.3122, 0.0768, 0.9099], ["O", 0.6434, 0.4437, 0.7991], ["N", 0.1003, 0.4634, 0.8831], ["O", 0.1092, 0.0219, 0.6762], ["O", 0.8895, 0.4513, 0.7252], ["Ga", 0.63, 0.3388, 0.6736], ["N", 0.397, 0.375, 0.4397], ["O", 0.8016, 0.556, 0.6329], ["O", 0.2226, 0.2123, 0.8826], ["O", 0.6817, 0.7921, 0.637], ["O", 0.9273, 0.1735, 0.8668], ["Ga", 0.123, 0.3228, 0.9189], ["O", 0.8805, 0.8833, 0.4298], ["Mg", 0.7332, 0.5275, 0.7485], ["O", 0.1942, 0.4521, 0.9569], ["O", 0.2278, 0.2406, 0.4662], ["O", 0.1613, 0.0412, 0.5309], ["Ga", 0.8948, 0.4588, 0.6687], ["O", 0.6009, 0.5302, 0.4524], ["O", 0.9878, 0.8569, 0.7698], ["Ga", 0.1731, 0.5867, 0.6819], ["Ga", 0.5277, 0.0212, 0.846], ["Ga", 0.7715, 0.0018, 0.5563], ["Ga", 0.8369, 0.5128, 0.5746], ["Mg", 0.93, 0.7907, 0.9145], ["Ga", 0.1202, 0.5897, 0.9286], ["Ga", 0.0811, 0.8613, 0.6539], ["O", 0.3296, 0.2009, 0.6798], ["Mg", 0.5624, 0.1201, 0.4971], ["Ga", 0.3916, 0.0097, 0.7661], ["N", 0.9374, 0.5069, 0.4685], ["O", 0.8728, 0.3827, 0.9911], ["Ga", 0.2881, 0.8004, 0.5907], ["O", 0.4062, 0.1832, 0.5211], ["N", 0.0548, 0.3436, 0.7989], ["O", 0.7568, 0.7683, 0.9052], ["O", 0.5515, 0.2017, 0.9688], ["O", 0.4916, 0.7079, 0.7044], ["O", 0.7561, 0.9763, 0.7139], ["Ga", 0.9884, 0.3193, 0.7459], ["O", 0.1219, 0.7409, 0.5228], ["O", 0.2562, 0.0776, 0.9616], ["O", 0.4329, 0.6876, 0.852], ["O", 0.6603, 0.873, 0.5504], ["O", 0.1927, 0.7545, 0.6812], ["Mg", 0.1077, 0.3819, 0.6046], ["O", 0.9946, 0.584, 0.7987], ["O", 0.8055, 0.3435, 0.5686], ["O", 0.3782, 0.8985, 0.551], ["O", 0.0395, 0.0483, 0.4552], ["Mg", 0.4285, 0.2867, 0.579], ["Ga", 0.2501, 0.0729, 0.7053], ["Ga", 0.1182, 0.9107, 0.8759], ["N", 0.1215, 0.8453, 0.5987], ["Ga", 0.5198, 0.5415, 0.8313], ["O", 0.8854, 0.6913, 0.5755], ["O", 0.6292, 0.2235, 0.7156], ["O", 0.4768, 0.6213, 0.7788], ["Ga", 0.0699, 0.8964, 0.545], ["O", 0.3892, 0.9713, 0.7088], ["O", 0.8759, 0.8654, 0.9857], ["O", 0.4137, 0.7811, 0.626]]}, "definitions": "The barrier for holes is the channel's valence edge less the insulator's, and that for electrons is the insulator's conduction edge less the channel's. By our own rule, the glass's valence edge passes over one filled level for every 20 anions, which in oxides usually puts it 0.2 to 0.7 eV under the highest, and with nitrogen can put it further. Its conduction edge passes over up to as many empty levels that are spread over fewer than ten atoms.", "run_times": ["r²SCAN and HSE06 on the channel's crystal in our DFT code (8 atoms): 26 s on 16 vCPUs (Intel Xeon).", "melt, quench and vibrations of the glass with PET-MAD, 6 runs (128 atoms): 2,929 to 4,520 s each on 4 vCPUs (AMD EPYC).", "r²SCAN relaxation of the glass in our DFT code, 6 runs (128 atoms): 107 to 373 s each on 16 vCPUs (AMD EPYC, Intel Xeon).", "levels of the glass in our DFT code, once with HSE06 and twice with dielectric-dependent PBE0, 6 runs (128 atoms): 424 to 734 s each on 16 vCPUs (AMD EPYC, Intel Xeon).", "melt and quench of the insulator on the channel with PET-MAD, 10 runs (247 atoms): 825 to 1,395 s each on 16 vCPUs (AMD EPYC, Intel Xeon).", "r²SCAN relaxation of the stack in our DFT code, 10 runs (247 atoms): 130 to 752 s each on 16 vCPUs (AMD EPYC, Intel Xeon)."]}